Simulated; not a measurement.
{"formula": "ScNi5", "space_group": "Cmmm", "property": "electric field gradients and quadrupole couplings", "method": {"name": "r²SCAN", "program": "our DFT code", "known_error": "In our tests on 74 crystals, none a known magnet or with a U, 83 quadrupole couplings lay typically 10% from the measured ones, but small ones can be far off, and in four salts with nearly degenerate d orbitals Fe's Mössbauer splittings were mostly 1.6 to 3 times too large."}, "notes": ["The gradients are for atoms at rest. Vzz is the tensor's principal value of largest size. A coupling is the size of eQVzz/h, for the isotope's tabulated quadrupole moment Q (Stone, IAEA, INDC(NDS)-0833, 2021). A site's number counts its element's sites in the structure's order.", "The gradients are those of the magnetic state, whose order, uneven filling of the orbitals or slight distortion can give a site a gradient or an asymmetry that the structure's symmetry forbids. Where it makes a site's atoms differ, the largest is given. An NQR line leaves out the hyperfine field of that order, which would split it.", "The remaining notes are on the crystal's structure and ground state.", "r²SCAN can give a metal moments that are too large, or that the real one lacks, and can choose the wrong order."], "caution": "Some of these results are doubtful; see the notes after them.", "values": {"sites": {"Sc": {"Vzz_1e21_V_per_m2": 0.13, "asymmetry": 0.04, "Vzz_axis": "along c", "isotope": "45Sc", "quadrupole_coupling_size_MHz": 0.695, "highest_NQR_line_MHz": 0.149}, "Ni1": {"Vzz_1e21_V_per_m2": 2.27, "asymmetry": 0.97, "isotope": "61Ni", "quadrupole_coupling_size_MHz": 8.89, "highest_NQR_line_MHz": 5.1}, "Ni2": {"Vzz_1e21_V_per_m2": 0.78, "asymmetry": 0.96, "isotope": "61Ni", "quadrupole_coupling_size_MHz": 3.04, "highest_NQR_line_MHz": 1.74}, "Ni3": {"Vzz_1e21_V_per_m2": -0.76, "asymmetry": 0.79, "isotope": "61Ni", "quadrupole_coupling_size_MHz": 2.96, "highest_NQR_line_MHz": 1.63}}}, "structure": {"cell": {"a": 3.612, "b": 10.843, "c": 3.617}, "sites": [["Sc", "2a", 0, 0, 0], ["Ni", "2c", 0.5, 0, 0.5], ["Ni", "4i", 0, 0.3281, 0], ["Ni", "4j", 0, 0.176, 0.5]], "relaxed_in": "r²SCAN", "starting_structure": "a calculated one from the Alexandria database"}, "ground_state": {"method": "r²SCAN", "program": "our DFT code", "energy_above_hull_meV_per_atom": 71, "magnetic_order": "ferromagnetic"}, "notes_on_the_results": {"notes": ["The gradient at Ni1, Ni2 and Ni3 is less sure than the known error says. In our repeats of gradients over 0.3 × 10²¹ V/m² that passed our other checks, our DFT code's and VASP's sizes differed by over a quarter at 17 of 48 sites of Ni and 12 of 44 of Ir, against 4% of all others.", "At Ni1, Ni2 and Ni3, a coarser mesh of k-points may change the gradient by up to a quarter, or by 0.04 × 10²¹ V/m² where it is small.", "Where the asymmetry is near 1, Vzz's sign and axis say little.", "The remaining notes are on the crystal's structure and ground state.", "Another structure of this formula, a measured one (COD 1523295) in space group P6/mmm, lies 58 meV per atom below the crystal."]}, "run_times": {"this_property": ["Our DFT code, r²SCAN single point with electric field gradients, 2 runs (6 atoms, spin-polarised): 65 s (2,700 k-points) and 2.0 min (5,616 k-points) on 16 vCPUs (Intel Xeon)."]}}